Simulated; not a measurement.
{"formula": "ScPdAg2", "space_group": "F-43m", "property": "plasma frequency and Fermi velocity", "method": {"name": "r²SCAN", "program": "The DFT code and BoltzTraP2 26.3.1", "known_error": "In our tests on 28 metals, its plasma frequencies missed the measured ones by 13% in the median and were mostly too high, most of all in the magnets Fe and FeSn, at 1.7 and 2.6 times the measured."}, "notes": ["BoltzTraP2 interpolated the bands from 104 irreducible k-points. The sums over the Fermi surface are at 300 K, without spin–orbit coupling. The plasma frequency is Drude's, unscreened. All electrons are taken to have one mean free path λ, which isn't calculated. Correlations that make electrons heavier are left out."], "structure": {"cell": {"a": 6.538}, "sites": [["Sc", "4a", 0, 0, 0], ["Pd", "4c", 0.25, 0.25, 0.25], ["Ag", "4b", 0.5, 0.5, 0.5], ["Ag", "4d", 0.75, 0.75, 0.75]], "relaxed_in": "r²SCAN", "starting_structure": "a calculated one from the Open Quantum Materials Database"}, "values": {"plasma_frequency_eV": 6.29, "rms_fermi_velocity_1e5_m_per_s": 7.39, "resistivity_times_mean_free_path_1e-16_ohm_m2": 9.3}, "ground_state": {"method": "r²SCAN", "program": "dft", "energy_above_hull_meV_per_atom": 80, "magnetic_order": "none"}, "notes_on_the_results": {"notes": ["On their own k-mesh, these sums have 0.48 states per eV and atom at the Fermi level."]}, "run_times": {"this_property": ["r²SCAN single point with band energies, 3 runs (4 atoms, 9×9×9 k-mesh): from 5 s (bands at 45 k-points) to 29 s (bands at 320 k-points) on 4 vCPUs (Intel Xeon), summing to 41 s.", "BoltzTraP2, band interpolation and Boltzmann transport, 2 runs (4 atoms, 4 bands): 7 s (45 irreducible k-points) and 9 s (104 irreducible k-points) on 4 vCPUs (AMD EPYC).", "Together these used 3.8 vCPU-minutes."]}}